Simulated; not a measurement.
{"formula": "Y2RhSi", "space_group": "Amm2", "property": "electric field gradients and quadrupole couplings", "method": {"name": "r²SCAN", "program": "dft", "known_error": "In our tests on 74 crystals, 83 quadrupole couplings of various elements lay typically 10% from the measured ones, and within 25% four times in five, though small ones can be far off."}, "notes": ["The gradients are for atoms at rest. Vzz is the tensor's principal value of largest size. A site's number counts its element's sites in the structure's order."], "caution": "Some of these results are doubtful; see the notes after them.", "values": {"sites": {"Y1": {"Vzz_1e21_V_per_m2": 0.51, "asymmetry": 0.07}, "Y2": {"Vzz_1e21_V_per_m2": -4.26, "asymmetry": 0.48}, "Rh": {"Vzz_1e21_V_per_m2": 7.4, "asymmetry": 0.08, "Vzz_axis": "along b"}, "Si": {"Vzz_1e21_V_per_m2": -1.31, "asymmetry": 0.16}}}, "structure": {"cell": {"a": 3.998, "b": 4.14, "c": 10.601}, "sites": [["Y", "2a", 0, 0, 0], ["Y", "2b", 0.5, 0, 0.2807], ["Rh", "2a", 0, 0, 0.7149], ["Si", "2b", 0.5, 0, 0.5736]], "relaxed_in": "r²SCAN", "starting_structure": "a calculated one from the Alexandria database"}, "ground_state": {"method": "r²SCAN", "program": "dft", "energy_above_hull_meV_per_atom": 31, "magnetic_order": "none"}, "notes_on_the_results": {"notes": ["By Löwdin's projections, Rh's d orbitals hold 8.44 electrons, and dxy + dx²−y² − (dxz + dyz)/2 − dz² is −0.15, with z along the axis of Vzz. These counts move charge from anions to cations, so they compare only between sites with like neighbours, and to about 0.03 electron. A positive imbalance makes Vzz more positive, but uneven p orbitals, which aren't counted, often outweigh it.", "At Y1, Y2 and Si, a coarser mesh of k-points may change the gradient by up to a quarter, or by 0.04 × 10²¹ V/m² where it is small."]}, "run_times": {"this_property": ["r²SCAN single point with electric field gradients, 2 runs (4 atoms): 12 s (4,500 k-points) and 25 s (11,616 k-points) on 16 vCPUs (AMD EPYC).", "r²SCAN single point (4 atoms, 2,496 k-points): 37 s on 4 vCPUs (AMD EPYC).", "Together these used 12 vCPU-minutes."]}}